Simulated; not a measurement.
{"formula": "In2Cr2TiS6", "space_group": "C2/m", "property": "altermagnetism and spin splitting", "method": {"name": "r²SCAN", "program": "dft", "known_error": "Its classing of a given order agreed with a second analysis for all 137 antiferromagnets in our tests, so it is as sure as the calculated order and structure."}, "notes": ["These values belong to the calculated collinear order, which may well not be the real one, and another order would have others.", "The remaining notes are on the crystal's structure and ground state.", "r²SCAN can choose the wrong magnetic order, or give one to a crystal that really has none."], "caution": "The crystal's structure or ground state is in some doubt; see the notes after the results.", "values": {"is_altermagnet": false, "largest_spin_moment_within_a_sphere_μB": 2.71}, "structure": {"cell": {"a": 6.035, "b": 10.507, "c": 7.619, "beta": 105.29}, "sites": [["In", "4g", 0, 0.1633, 0], ["Cr", "4h", 0, 0.3316, 0.5], ["Ti", "2c", 0, 0, 0.5], ["S", "4i", 0.2766, 0, 0.3168], ["S", "8j", 0.2289, 0.1674, 0.6846]], "relaxed_in": "r²SCAN", "starting_structure": "a calculated one from the Alexandria database"}, "ground_state": {"method": "r²SCAN", "program": "dft", "energy_above_hull_meV_per_atom": 58, "magnetic_order": "antiferromagnetic", "kind_of_order_is_decided_in_this_method": false}, "notes_on_the_results": {"notes": ["In the calculated order, spins are opposed in half of the Cr–Cr pairs at 3.47 Å and in none at 3.54 Å. The real crystal's pattern can be another.", "It isn't an altermagnet, since a translation takes one spin's atoms to the other's, which makes the two spins' bands the same at every k-point. None of the orders that were searched is one.", "The remaining notes are on the crystal's structure and ground state.", "In its magnetic order, a distortion strains the crystal by up to 0.2% and shifts atoms by up to 0.01 Å, which is averaged out in the structure that is given.", "Without a U, the gap in r²SCAN of a compound with moments on an open d shell can be several times too narrow."]}}